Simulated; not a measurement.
{"title": "Later ligand exchange, on amorphous SiO₂ with 4.1 OH per nm²: first AlEt₃ monomer binds at O–H and loses Et as C₂H₆; and in this step the grafted group loses Et as C₂H₆ to another O–H", "sort": "later ligand exchange", "process": "Steps of this sort occur in a precursor's half-cycle of atomic layer deposition. These molecules and this surface are one of many combinations that were calculated for comparison, and need not be a working process.", "equation": "O–H* + O–AlEt₂* → (O)₂AlEt* + C₂H₆", "notation": "A star marks what is bound to the surface. The atoms before a grafted atom count the surface's hydrogens that its ligands have taken, and it may be bonded to more. Et is ethyl.", "surface": "amorphous SiO₂ with 4.1 OH per nm², carrying the product of O–H* + AlEt₃ → O–AlEt₂* + C₂H₆. Its Al atom is bonded to one O and one OH of the face's own", "molecules": ["AlEt₃, triethylaluminium", "C₂H₆, ethane"], "series": [{"series": "on several surfaces: first AlEt₃ monomer binds at X–H and loses Et as C₂H₆; and in this step the grafted group loses Et as C₂H₆ to another X–H", "what_changes": "the surface", "here": "amorphous SiO₂ with 4.1 OH per nm²"}, {"series": "on amorphous SiO₂ with 4.1 OH per nm²: first MEt₃ binds at O–H and loses Et as C₂H₆; and in this step the grafted group loses Et as C₂H₆ to another O–H", "what_changes": "the central atom M", "here": "Al"}, {"series": "on amorphous SiO₂ with 4.1 OH per nm²: first AlL₃ binds at O–H and loses L as HL; and in this step the grafted group loses L as HL to another O–H", "what_changes": "the ligand L", "here": "Et"}, {"series": "on amorphous SiO₂ with 4.1 OH per nm²: AlEt₃ monomer loses one Et after another, the first as it arrives from the gas", "what_changes": "the number of ligands already lost", "here": 1}], "method": {"slab": "The slab was cut from a glass that the learned potential PET-MAD-S 1.6 quenched from the melt, and that r²SCAN+rVV10 relaxed to zero stress. Its lower part is held, and the cut bonds there are capped with H or OH. That potential chose which silanols to condense, and annealed the top, and r²SCAN+rVV10 then chose among several forms. This is one patch of 1.5 nm² of one glass, whose sites differ from each other and from other patches'. It has strained small rings, and hollows about 5 Å deep. The first exchange was kept to silanols with another Si's within 3.2 Å, so that a second is in reach. For this record DFT relaxed all but the 34 held atoms of the slab's 115 (AlSi₂₉C₄H₂₁O₆₀), in a periodic cell of 12.05 by 12.04 Å at 91° (1.45 nm²) that is 27.5 Å high.", "dft": "Plane-wave PAW DFT in our DFT code, with a cutoff of 540 eV (around which the plane waves fade out), the Γ point alone, Gaussian smearing of 0.01 eV and a dipole correction. Each gas is one molecule in a box, at the same cutoff. Structures were converged on r²SCAN+rVV10's own forces, to 0.03 eV/Å unless a doubt says otherwise, by our optimiser, in which a learned potential only chooses the next point. Each energy is then a single point with a search for lower electronic states, magnetic ones included. The values in HSE06-D3(BJ), rev-vdW-DF2, RPBE and ωB97M-V are such single points on r²SCAN+rVV10's structures, and not those methods' own minima or saddles. RPBE has no dispersion term, so can put a state that dispersion binds, as it does a large adsorbed molecule, far too high.", "search": "Paths were searched with the potential PET-MAD (PET-MAD-S 1.6, learned from r²SCAN without spin), with D3(BJ) added. From 10 choices of reacting atoms it relaxed 219 poses with the bonds half made, tried to climb from 32 of them to saddles, and drove the bonds from 20 other starts, and found 49 paths, repeats included. The choices were of these sorts: at an OH bonded to one Al and one Si, with that group's own hydrogen; at an OH bonded to one Si, with that group's own hydrogen; at an OH bonded to one Al and one Si, with the proton of a neighbour, an OH bonded to one Si. A second learned potential made 192 further searches for saddles. The path that is given began as the second potential's proposal. 6 of the lowest paths were then tried in DFT. The record gives one that runs downhill from the gas if there is one, and otherwise the lowest, preferring those without side reactions. Each saddle has a negative curvature in DFT, and was followed down on both sides. A lower path, or another reaction altogether, may exist.", "clusters": "A value “on a cluster” is the slab's in ωB97M-V, plus the named method's less ωB97M-V's on C3H13AlO3Si, which is cut from each structure around the reacting atoms, with H on its 4 cut bonds. A gas is its own cluster. Those runs are our DFT code's, all-electron and scalar-relativistic, with the functionals in x2c-TZVPPall with added diffuse functions, and with no counterpoise correction. CCSD(T) is on restricted Hartree–Fock orbitals, with a frozen core and frozen natural orbitals, in x2c-TZVPPall, and MP2 adds the step to x2c-QZVPPall with diffuse functions, without extrapolating. Whatever the cluster leaves out, such as most of a molecule's binding by dispersion, stays the hybrid's. As a test of the cut, the change from r²SCAN+rVV10 to ωB97M-V in the barrier differs by 0.04 eV between cluster and slab, or 8% of that value.", "zero_point_terms": "They are harmonic, from the vibrations of 17 atoms at and around the reacting bonds, with all the others held. Each is for r²SCAN+rVV10's own states, and needn't suit a method whose value is between others."}, "known_errors": ["This sort of step missed our check against measurements. Against 4 measured apparent activation energies, of silanes with silica's OH and of water with Al–CH₃, with zero-point terms added, r²SCAN+rVV10 was off by 0.27 eV on average (31% of their mean size), and too low in 2. On the same structures the error was 0.26 eV (30%) in HSE06-D3(BJ), 0.28 eV (33%) in rev-vdW-DF2, 0.48 eV (56%) in RPBE. Of 5 differences over 0.3 eV between those cases, r²SCAN+rVV10 had the right sign in 3, and was off by 0.45 eV (55%) on average. One reference was measured in supercritical CO₂, and one is our slope through two measured rates. No barrier of a metal precursor, or on a nitride, was checked. As a rough test of energies, one molecule's ligand exchanges in r²SCAN+rVV10 released this share of a whole cycle's measured heat, which includes the film's condensation: 72% for Al₂O₃.", "In 97 random steps of this kind, searched with one potential, a second search with twice the tries found a path more than 0.1 eV lower, or one with no barrier, in 16, where barriers averaged 0.9 eV. Three slower ones hadn't ended, and neither search can find a mechanism that wasn't among its routes.", "On our structures, mostly of non-metals, VASP's single points repeated 133 of r²SCAN+rVV10's barriers to 0.008 eV on average (1% of their mean size), and 159 reaction energies to 0.012 eV (1%). A finer k-mesh moved such values by under 0.01 eV on average (under 1%), and by 0.17 eV at most.", "Energies are electronic ones, extrapolated to no smearing, with no zero-point, thermal or entropy terms and no spin–orbit coupling. They hold for this slab and coverage, and the slab's size wasn't varied for this case."], "doubts": ["Some of these results are doubtful; see the notes after them."], "reacting_bonds": {"site_and_mechanism": "at an OH bonded to one Al and one Si, with the proton of a neighbour, an OH bonded to one Si", "bonds_to_form": ["H95–C110"], "bonds_to_break": ["O94–H95", "Al101–C110"], "pairs_that_the_search_drew_together": ["H98–O94"], "bonds_free_to_break_or_stay": ["O96–H98"]}, "outcome": "One saddle was found on the path.", "values": [{"quantity": "barrier", "definition": "The energy of the saddle less that of the surface before the step. The path itself starts 0.52 eV above the latter, and no barrier between those two was calculated.", "eV": {"r²SCAN+rVV10": 0.54, "CCSD(T) on a cluster": 0.62, "HSE06-D3(BJ)": 0.56, "rev-vdW-DF2": 0.49, "RPBE": 0.62, "ωB97M-V": 0.6}, "agreement": "The slab's 4 methods with dispersion span 0.11 eV, or 20% of r²SCAN+rVV10's value.", "zero_point_term_to_add_eV": {"r²SCAN+rVV10": -0.06}}, {"quantity": "reverse barrier", "definition": "The energy of the saddle less that of the path's end.", "eV": {"r²SCAN+rVV10": 1.7, "CCSD(T) on a cluster": 1.82, "HSE06-D3(BJ)": 1.69, "rev-vdW-DF2": 1.64, "RPBE": 1.66, "ωB97M-V": 1.78}, "agreement": "The slab's 4 methods with dispersion span 0.14 eV, or 8% of r²SCAN+rVV10's value.", "zero_point_term_to_add_eV": {"r²SCAN+rVV10": -0.08}}, {"quantity": "reaction energy", "definition": "The energy of the products apart less that of the surface before the step. It's negative where the step releases energy. The surface after was relaxed from this path's end, and may not be in its lowest form.", "eV": {"r²SCAN+rVV10": -0.65, "CCSD(T) on a cluster": -0.71, "HSE06-D3(BJ)": -0.61, "rev-vdW-DF2": -0.73, "RPBE": -1.28, "ωB97M-V": -0.66}, "agreement": "The slab's 4 methods with dispersion agree on the sign, and span 0.12 eV, or 18% of r²SCAN+rVV10's value. RPBE, without dispersion, has the same sign as r²SCAN+rVV10.", "zero_point_term_to_add_eV": {"r²SCAN+rVV10": -0.02}}, {"quantity": "reaction energy before anything leaves", "definition": "The energy of the path's end less that of the surface before the step.", "eV": {"r²SCAN+rVV10": -1.16, "CCSD(T) on a cluster": -1.2, "HSE06-D3(BJ)": -1.13, "rev-vdW-DF2": -1.14, "RPBE": -1.04, "ωB97M-V": -1.18}, "agreement": "The slab's 4 methods with dispersion agree on the sign, and span 0.05 eV, or 4% of r²SCAN+rVV10's value. RPBE, without dispersion, has the same sign as r²SCAN+rVV10.", "zero_point_term_to_add_eV": {"r²SCAN+rVV10": 0.02}}, {"quantity": "desorption energy of what leaves", "definition": "The energy of the products apart less that of the path's end. It includes the surface's relaxation afterwards, and no barrier to it was searched for.", "eV": {"r²SCAN+rVV10": 0.51, "CCSD(T) on a cluster": 0.49, "HSE06-D3(BJ)": 0.53, "rev-vdW-DF2": 0.42, "RPBE": -0.24, "ωB97M-V": 0.52}, "agreement": "The slab's 4 methods with dispersion agree on the sign, and span 0.11 eV, or 22% of r²SCAN+rVV10's value. RPBE, without dispersion, has the opposite sign to r²SCAN+rVV10.", "zero_point_term_to_add_eV": {"r²SCAN+rVV10": -0.05}}], "rate_constants": {"about": "log₁₀ of rates in s⁻¹ over one saddle at one site, by harmonic transition-state theory. Each takes its method's energies, and r²SCAN+rVV10's quantum vibrations of the atoms that the zero-point terms cover, with those under 50 cm⁻¹ raised to that. The spread is that of the methods with dispersion. It isn't the whole error, since tunnelling, other paths, anharmonic motion and the other atoms' entropy are left out. None is given where a barrier is too low for the theory, or from a molecule that the method binds by under 3kT. They haven't been checked against measurements, and aren't rates of growth or etching.", "tables": [{"of": "From the surface before the step over the saddle.", "rates": [{"celsius": 100, "log10_per_second": {"r²SCAN+rVV10": 5.7, "CCSD(T) on a cluster": 4.6, "HSE06-D3(BJ)": 5.4, "rev-vdW-DF2": 6.3, "RPBE": 4.5, "ωB97M-V": 4.8}, "spread_in_decades": 1.7}, {"celsius": 200, "log10_per_second": {"r²SCAN+rVV10": 7.1, "CCSD(T) on a cluster": 6.2, "HSE06-D3(BJ)": 6.8, "rev-vdW-DF2": 7.5, "RPBE": 6.1, "ωB97M-V": 6.4}, "spread_in_decades": 1.3}, {"celsius": 300, "log10_per_second": {"r²SCAN+rVV10": 7.9, "CCSD(T) on a cluster": 7.2, "HSE06-D3(BJ)": 7.8, "rev-vdW-DF2": 8.3, "RPBE": 7.2, "ωB97M-V": 7.4}, "spread_in_decades": 1.1}, {"celsius": 400, "log10_per_second": {"r²SCAN+rVV10": 8.6, "CCSD(T) on a cluster": 8.0, "HSE06-D3(BJ)": 8.4, "rev-vdW-DF2": 8.9, "RPBE": 7.9, "ωB97M-V": 8.1}, "spread_in_decades": 0.9}]}, {"of": "Backwards from the path's end over the saddle. The molecule can desorb instead, so this doesn't rank gases by how readily they react.", "rates": [{"celsius": 100, "log10_per_second": {"r²SCAN+rVV10": -9.9, "CCSD(T) on a cluster": -11.4, "HSE06-D3(BJ)": -9.7, "rev-vdW-DF2": -9.1, "RPBE": null, "ωB97M-V": -11.0}, "spread_in_decades": 2.3}, {"celsius": 200, "log10_per_second": {"r²SCAN+rVV10": -5.3, "CCSD(T) on a cluster": -6.5, "HSE06-D3(BJ)": -5.2, "rev-vdW-DF2": -4.6, "RPBE": null, "ωB97M-V": -6.2}, "spread_in_decades": 1.9}, {"celsius": 300, "log10_per_second": {"r²SCAN+rVV10": -2.3, "CCSD(T) on a cluster": -3.3, "HSE06-D3(BJ)": -2.2, "rev-vdW-DF2": -1.8, "RPBE": null, "ωB97M-V": -3.0}, "spread_in_decades": 1.5}, {"celsius": 400, "log10_per_second": {"r²SCAN+rVV10": -0.2, "CCSD(T) on a cluster": -1.1, "HSE06-D3(BJ)": -0.1, "rev-vdW-DF2": 0.2, "RPBE": null, "ωB97M-V": -0.8}, "spread_in_decades": 1.3}]}]}, "notes": ["A separate search over sites and conformers found no product of this equation alone that lies more than 0.05 eV below this path's."], "states": {"about": "All of these are r²SCAN+rVV10's, unless a key names another method. An atom's number is its place in the cell, and a bonded neighbour is any atom within about 1.3 times the sum of the covalent radii, which at a saddle can be a mere contact. Energies count from the surface before the step, with any arriving gas far away. An imaginary wavenumber is from DFT's curvature along a direction that the optimiser's model gave, so its size is a lower limit. Stiff vibrations are the harmonic ones above 1300 cm⁻¹, of the atoms around the reacting bonds alone. A slab's gap and edges are those of the whole thin slab at its k-points, surface states and underside included, so they aren't the material's own. Where a molecule has no bound empty level, its LUMO is a state of its box. The dipole is the whole cell's, and is positive where its positive end is on top.", "in_order": [{"state": "the surface before the step", "is": "a minimum", "energy_eV": 0.0, "lengths_Å": {"H95–C110": 4.45, "O94–H95": 0.97, "Al101–C110": 1.96, "H98–O94": 3.27, "O96–H98": 0.99}, "bonded_neighbours_Å": {"O94": "H95 0.97, Si72 1.59", "H95": "O94 0.97", "O96": "H98 0.99, Si72 1.65, Al101 1.94", "H98": "O96 0.99", "Al101": "O97 1.75, O96 1.94, C110 1.96, C103 1.97", "C110": "H115 1.10, H114 1.10, C109 1.54, Al101 1.96"}, "bader_charges_e": {"O94": -1.49, "H95": 0.66, "O96": -1.54, "H98": 0.66, "Al101": 2.46, "C110": -0.68}, "gap_eV": {"r²SCAN+rVV10": 3.83, "HSE06-D3(BJ)": 4.68}, "band_edges_from_the_vacuum_eV": {"r²SCAN+rVV10": {"highest_filled": -5.83, "lowest_empty": -2.0}, "HSE06-D3(BJ)": {"highest_filled": -6.45, "lowest_empty": -1.77}}, "dipole_e_Å": -0.56}, {"state": "the path's start", "is": "a minimum", "energy_eV": 0.52, "lengths_Å": {"H95–C110": 2.22, "O94–H95": 0.99, "Al101–C110": 2.01, "H98–O94": 1.02, "O96–H98": 3.63}}, {"state": "the saddle", "is": "a saddle", "energy_eV": 0.54, "lengths_Å": {"H95–C110": 1.79, "O94–H95": 1.04, "Al101–C110": 2.05, "H98–O94": 1.0, "O96–H98": 3.57}, "angles_deg": {"O94–H95–C110": 159, "Al101–C110–H95": 84}, "imaginary_wavenumber_per_cm": 171, "bonded_neighbours_Å": {"O94": "H98 1.00, H95 1.04, Si72 1.73", "H95": "O94 1.04", "O96": "Si72 1.56, Al101 1.80", "H98": "O94 1.00", "Al101": "O97 1.75, O96 1.80, C103 1.96, C110 2.05", "C110": "H114 1.10, H115 1.11, C109 1.54, Al101 2.05"}, "bader_charges_e": {"O94": -1.42, "H95": 0.64, "O96": -1.67, "H98": 0.69, "Al101": 2.48, "C110": -0.69}, "gap_eV": {"r²SCAN+rVV10": 3.84, "HSE06-D3(BJ)": 4.7}, "dipole_e_Å": -0.66}, {"state": "the path's end", "is": "a minimum", "energy_eV": -1.16, "lengths_Å": {"H95–C110": 1.1, "O94–H95": 2.42, "Al101–C110": 2.6, "H98–O94": 0.97, "O96–H98": 3.5}, "bonded_neighbours_Å": {"O94": "H98 0.97, Si72 1.61", "H95": "C110 1.10", "O96": "Si72 1.60, Al101 1.72", "H98": "O94 0.97", "Al101": "O97 1.70, O96 1.72, C103 1.93", "C110": "H115 1.09, H114 1.10, H95 1.10, C109 1.52"}, "bader_charges_e": {"O94": -1.49, "H95": -0.03, "O96": -1.68, "H98": 0.65, "Al101": 2.49, "C110": -0.04}, "gap_eV": {"r²SCAN+rVV10": 5.33, "HSE06-D3(BJ)": 6.22}, "dipole_e_Å": -0.3}, {"state": "the surface after the step", "is": "a minimum", "lengths_Å": {"H98–O94": 0.97, "O96–H98": 3.5}, "stiff_vibrations_per_cm": [1433, 3005, 3035, 3593], "bonded_neighbours_Å": {"O94": "H98 0.97, Si72 1.61", "O96": "Si72 1.61, Al101 1.70", "H98": "O94 0.97", "Al101": "O97 1.69, O96 1.70, C103 1.93"}, "bader_charges_e": {"O94": -1.49, "O96": -1.69, "H98": 0.65, "Al101": 2.46}, "gap_eV": {"r²SCAN+rVV10": 5.6, "HSE06-D3(BJ)": 6.45}, "band_edges_from_the_vacuum_eV": {"r²SCAN+rVV10": {"highest_filled": -7.28, "lowest_empty": -1.68}, "HSE06-D3(BJ)": {"highest_filled": -7.96, "lowest_empty": -1.51}}, "dipole_e_Å": -0.22}, {"state": "the leaving gas", "is": "a molecule of C₂H₆", "lengths_Å": {"H95–C110": 1.09}, "bonded_neighbours_Å": {"H95": "C110 1.09", "C110": "H114 1.09, H115 1.09, H95 1.09, C109 1.52"}, "bader_charges_e": {"H95": -0.02, "C110": 0.06}, "homo_lumo_gap_eV": {"r²SCAN+rVV10": 8.37, "HSE06-D3(BJ)": 8.77}}]}, "structures": {"about": "Positions in Å of the reacting groups and the atoms that hold them, with the vacuum along +z. The slab is periodic in its plane, so two bonded atoms may be printed a cell apart. The minima and saddles are r²SCAN+rVV10's.", "the path's start": "Si72 8.36 6.42 14.67; O94 7.21 7.58 15.30; H95 6.47 7.19 15.82; O96 8.36 5.22 15.66; O97 7.26 2.77 16.20; H98 7.13 8.58 15.09; Al101 7.19 4.42 16.79; C103 7.89 4.68 18.60; C109 4.84 5.18 14.99; C110 5.43 5.32 16.40; H111 5.48 5.61 14.21; H112 4.75 4.12 14.73; H113 3.86 5.64 14.88; H114 4.73 4.88 17.12; H115 5.38 6.38 16.74", "the saddle": "Si72 8.39 6.34 14.64; O94 7.19 7.36 15.37; H95 6.49 6.79 15.88; O96 8.45 5.08 15.57; O97 7.14 2.78 16.19; H98 7.01 8.32 15.18; Al101 7.21 4.45 16.71; C103 7.81 4.77 18.54; C109 4.79 5.16 14.90; C110 5.44 5.40 16.28; H111 5.22 5.80 14.12; H112 4.96 4.13 14.57; H113 3.72 5.34 14.91; H114 4.92 4.79 17.03; H115 5.14 6.40 16.65", "the path's end": "Si72 8.24 6.52 14.73; O94 7.11 7.51 15.33; H95 5.76 5.75 16.31; O96 8.29 5.22 15.66; O97 7.33 2.70 16.21; H98 7.08 8.45 15.11; Al101 7.35 4.30 16.77; C103 7.22 4.79 18.63; C109 4.71 5.17 14.51; C110 4.98 5.04 16.00; H111 4.43 6.20 14.27; H112 5.58 4.90 13.92; H113 3.89 4.52 14.21; H114 5.21 3.99 16.27; H115 4.12 5.30 16.62"}, "notes_on_the_results": {"doubts": ["The path's start lies 0.52 eV above the surface before the step. No path up to it was converged, so a higher saddle may lie there.", "The path starts where O96–H98 parted already. No path up to there was converged, so a higher saddle may come first."]}, "run_times": ["search for the lowest product with the learned potential PET-MAD and D3(BJ), 2 runs (115 to 123 atoms): 729 to 846 s each on 16 vCPUs (AMD EPYC).", "first guesses at the step's saddles with the learned potential PET-MAD and D3(BJ), 2 runs (115 to 123 atoms): 675 to 880 s each on 16 vCPUs (AMD EPYC).", "relaxations with a learned potential, and not DFT, 2 runs (107 to 115 atoms): 17 to 61 s each on one shared H100.", "checks of the proposed structures with the learned potential PET-MAD and D3(BJ), 3 runs (115 to 123 atoms): 74 to 314 s each on 8 vCPUs (AMD EPYC).", "r²SCAN+rVV10 relaxation in our DFT code, with the learned potential PET-MAD choosing the steps, 11 runs (101 to 115 atoms): 30 to 147 s each on 16 vCPUs (AMD EPYC, Intel Xeon).", "r²SCAN+rVV10 single point in our DFT code, with a search for lower electronic states, 16 runs (101 to 115 atoms): 40 to 313 s each on 16 vCPUs (AMD EPYC).", "r²SCAN+rVV10 relaxation of a molecule in our DFT code, with the learned potential PET-MAD choosing the steps, 3 runs (8 to 22 atoms): 23 to 64 s each on 8 vCPUs (AMD EPYC, Intel Xeon).", "r²SCAN+rVV10 single point of a molecule in our DFT code, with a search for lower electronic states, 3 runs (8 to 22 atoms): 23 to 40 s each on 8 vCPUs (AMD EPYC, Intel Xeon).", "search for the step's paths with the learned potential PET-MAD and D3(BJ) (115 atoms): 5,441 s on 16 vCPUs (AMD EPYC).", "searches for saddles and their ends with a learned potential, and not DFT, 3 runs (115 atoms): 31 to 85 s each on one shared H100.", "turning groups about their bonds, with no energies: 2 s on 4 vCPUs (AMD EPYC).", "r²SCAN+rVV10 search for saddles and their ends in our DFT code, with the learned potential PET-MAD choosing the steps (115 atoms): 2,378 s on 16 vCPUs (AMD EPYC).", "rev-vdW-DF2 single point of a molecule in our DFT code, with a search for lower electronic states (8 atoms): 22 s on 8 vCPUs (Intel Xeon).", "RPBE single point of a molecule in our DFT code, with a search for lower electronic states (8 atoms): 13 s on 8 vCPUs (AMD EPYC).", "HSE06-D3(BJ) single point of a molecule in our DFT code, with a search for lower electronic states (8 atoms): 21 s on 8 vCPUs (AMD EPYC).", "ωB97M-V single point of a molecule in our DFT code, with a search for lower electronic states (8 atoms): 64 s on 8 vCPUs (AMD EPYC).", "rev-vdW-DF2 single point in our DFT code, with a search for lower electronic states (115 atoms): 50 s on 16 vCPUs (AMD EPYC).", "RPBE single point in our DFT code, with a search for lower electronic states (115 atoms): 34 s on 16 vCPUs (AMD EPYC).", "HSE06-D3(BJ) single point in our DFT code, with a search for lower electronic states (115 atoms): 20 s on one H200.", "ωB97M-V single point in our DFT code, with a search for lower electronic states (115 atoms): 36 s on one H200.", "rev-vdW-DF2 single points on 3 structures in our DFT code, with a search for lower electronic states (115 atoms): 187 s on 16 vCPUs (AMD EPYC).", "RPBE single points on 3 structures in our DFT code, with a search for lower electronic states (115 atoms): 120 s on 16 vCPUs (Intel Xeon).", "HSE06-D3(BJ) single points on 3 structures in our DFT code, with a search for lower electronic states (115 atoms): 47 s on one H200.", "ωB97M-V single points on 3 structures in our DFT code, with a search for lower electronic states (115 atoms): 85 s on one H200.", "r²SCAN+rVV10 force constants by finite differences in our DFT code, 4 runs (107 to 115 atoms): 556 to 1,087 s each on 16 vCPUs (AMD EPYC).", "r²SCAN+rVV10 force constants by finite differences in our DFT code (8 atoms): 139 s on 8 vCPUs (AMD EPYC).", "single points of a molecule or a capped cluster in HSE06-D3(BJ), ωB97M-V, r²SCAN+rVV10, in a triple-zeta basis, in our DFT code, 5 runs (8 to 21 atoms): 7 to 27 s each on 8 vCPUs (AMD EPYC, Intel Xeon).", "CCSD(T) of a molecule or a capped cluster in a triple-zeta basis, with MP2 in a quadruple-zeta one, in our DFT code, 4 runs (13 to 21 atoms): 32 to 171 s each on 16 vCPUs (AMD EPYC).", "CCSD(T) of a molecule or a capped cluster in a triple-zeta basis, with MP2 in a quadruple-zeta one, in our DFT code (8 atoms): 7 s on 8 vCPUs (Intel Xeon)."]}